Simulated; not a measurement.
{"formula": "HfTiO4", "space_group": "I4_1md", "property": "surface energy and band edges", "of": {"face": "(1 1 0)", "termination": "2 O, with HfTi at 0.92 Å beneath it as cut"}, "method": {"name": "r²SCAN on a slab, with HSE06 for the band edges that are marked so", "program": "dft", "known_error": "In our tests on ten faces, ionisation energies were on average 0.4 eV off in HSE06 and 0.8 in r²SCAN, and up to 1.1 and 1.7 too low (MgO), and seven faces' affinities 0.3 and 0.4 eV off on average, and up to 0.9 and 1.2; the surface energy is untested."}, "notes": ["The cut breaks 6.9 Hf–O (2.06 Å) and 6.9 Ti–O (2.03 Å) bonds per nm², for the two new faces together.", "The slab is bare and stoichiometric. A learned potential (PET-OMat) chose its cut and starting positions, from which r²SCAN relaxed it, with its middle held. A reconstruction may have been missed.", "The values leave out spin–orbit coupling.", "The remaining notes are on the crystal's structure and ground state.", "The gap in r²SCAN is typically 20 to 30% too narrow, by our tests."], "values": {"surface_energy_J_per_m2": 1.11, "ionisation_energy_eV": 7.64, "electron_affinity_eV": 4.86, "ionisation_energy_hse06_eV": 8.4, "electron_affinity_hse06_eV": 4.43, "gap_at_face_eV": 2.78, "tensile_surface_stress_averaged_over_directions_N_per_m": 0.1, "outer_atoms_move_out_from_slab_middle_A": {"O": 0.05}}, "structure": {"cell": {"a": 6.678, "c": 6.177}, "sites": [["Hf", "4a", 0, 0, 0], ["Ti", "4a", 0, 0, 0.4995], ["O", "8b", 0, 0.1923, 0.2641], ["O", "8b", 0, 0.1966, 0.7374]], "relaxed_in": "r²SCAN", "starting_structure": "a calculated one from the Alexandria database", "slab": {"atoms": 60, "thickness_A": 23.6, "surface_cell": {"a": 5.64, "b": 5.64, "gamma": 113.6}}}, "ground_state": {"method": "r²SCAN", "program": "dft", "energy_above_hull_meV_per_atom": 50, "magnetic_order": "none"}, "notes_on_the_results": {"notes": ["The remaining notes are on the crystal's structure and ground state.", "Another structure of this formula, one from the Materials Project in space group P1, lies 21 meV per atom below the crystal."]}, "run_times": {"this_property": ["The learned potential PET-OMat, first guess at the structure, which DFT may not use (12 atoms): 8 s on 4 vCPUs (Intel Xeon).", "The learned potential PET-OMat, screening and relaxations of candidate slabs, 2 runs (at most 128 atoms): 57 s (1 face) and 5.9 min (13 faces) on 16 vCPUs (Intel Xeon).", "r²SCAN relaxation in a fixed cell, 4 runs (9 k-points, cell with vacuum): from 24 s (36 atoms, 6 steps) to 49 s (60 atoms, 8 steps) on 16 vCPUs (AMD EPYC), summing to 2.2 min.", "r²SCAN single point, 5 runs: from 10 s (12 atoms, 96 k-points) to 52 s (48 atoms, 12 k-points, cell with vacuum) on 4 vCPUs (AMD EPYC), summing to 2.1 min.", "r²SCAN single point, 3 runs (cell with vacuum): from 16 s (36 atoms, 16 k-points) to 44 s (60 atoms, 16 k-points) on 16 vCPUs (AMD EPYC), summing to 85 s.", "r²SCAN single point with band energies, 2 runs (cell with vacuum): 81 s (72 atoms, 12 k-points, bands at 16 k-points) and 85 s (60 atoms, 16 k-points, bands at 38 k-points) on 16 vCPUs (AMD EPYC).", "r²SCAN single point with band energies, 2 runs (12 atoms, bands at 1 k-point): 6 s (4×4×4 k-mesh) and 7 s (45 k-points) on 4 vCPUs (AMD EPYC).", "HSE06 single point with band energies (12 atoms, 4×4×4 k-mesh, bands at 1 k-point): 23 s on 16 vCPUs (AMD EPYC).", "HSE06 single point, 2 runs (cell with vacuum): 43 s (48 atoms, 4 k-points) and 67 s (36 atoms, 9 k-points) on 16 vCPUs (AMD EPYC).", "Together these used 4.3 vCPU-hours.", "These runs were for 2 cuts of its faces together."]}}